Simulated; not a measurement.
{"formula": "NdAsO4", "space_group": "I4_1/a", "property": "Seebeck coefficient against doping and temperature", "of": {"carriers": "electrons"}, "method": {"name": "Boltzmann equation at a constant relaxation time, on r²SCAN's bands with spin–orbit coupling", "program": "VASP 6.6.1 and BoltzTraP2 26.3.1", "known_error": "In our only tests with gaps over 1 eV in r²SCAN, on three oxides and TiCoSb, whose gaps reach 2.2 eV, it fell short of all 14 measured coefficients, typically by a third."}, "notes": ["The bands are VASP's, with its own PAW files, since our DFT code can't give spin–orbit coupling with the PAW files that we made to hold 4f in the core. So their gap without the coupling can differ from the ground state's.", "BoltzTraP2 interpolated the bands from 230 k-points that symmetry leaves distinct, and misses further points near the edges by about 1 meV.", "Each mass is that of one parabolic band with as many electrons and the same conductivity or Seebeck coefficient.", "The values without an axis are for grains of all orientations side by side.", "While one sign of carrier conducts, the coefficient depends on how the relaxation time changes with energy, and not on its length. The second set of values has scattering in proportion to the density of states, which in doped crystals missed measurements by more, nearly always falling short, and sometimes had the wrong sign.", "Doping only moves the Fermi level in the static crystal's bands, which is crude at 10²¹ per cm³. Phonon drag and polarons are left out, and whether the crystal can be so doped or so heated isn't calculated.", "The remaining notes are on the crystal's structure and ground state.", "Nd is calculated as trivalent, with its 4f electrons held in the core, so their moment and levels are left out. Its PAW file is pslibrary's, regenerated with an added f projector that was set by agreement with VASP.", "The gap in r²SCAN is usually too narrow, but the 4f levels that are left out, above all Pr's and Tb's, can really lie inside a wide gap, and make the real one narrower still."], "caution": "Some of these results are doubtful; see the notes after them.", "values": {"net_doping_per_cm3": [1e+18, 1e+19, 1e+20, 1e+21], "seebeck_coefficient_microvolt_per_K": {"300 K": [-494, -314, -201, -94], "600 K": [-700, -503, -317, -152], "900 K": [-764, -566, -370, -183]}, "seebeck_coefficient_with_scattering_by_density_of_states_microvolt_per_K": {"300 K": [-360, -171, -18, -42], "600 K": [-518, -322, -141, -62], "900 K": [-616, -418, -229, -100]}, "seebeck_coefficient_by_axis_microvolt_per_K": {"a": {"300 K": [-510, -330, -215, -97], "600 K": [-711, -514, -326, -154], "900 K": [-770, -572, -375, -186]}, "c": {"300 K": [-456, -272, -155, -80], "600 K": [-656, -460, -279, -134], "900 K": [-737, -539, -345, -170]}}, "conductivity_over_relaxation_time_1e18_per_ohm_m_s": {"300 K": [0.046, 0.44, 3.5, 26], "600 K": [0.029, 0.29, 2.8, 24], "900 K": [0.025, 0.25, 2.4, 22]}, "conductivity_over_relaxation_time_by_axis_1e18_per_ohm_m_s": {"a": {"300 K": [0.049, 0.47, 4.1, 33], "600 K": [0.036, 0.35, 3.4, 31], "900 K": [0.031, 0.31, 3.1, 29]}, "c": {"300 K": [0.039, 0.37, 2.4, 12], "600 K": [0.017, 0.17, 1.6, 11], "900 K": [0.012, 0.12, 1.2, 9.9]}}, "fermi_level_above_the_conduction_band_bottom_eV": {"300 K": [-0.06, 0.0, 0.07, 0.17], "600 K": [-0.24, -0.12, 0.0, 0.15], "900 K": [-0.45, -0.27, -0.09, 0.12]}, "conductivity_mass_in_electron_masses": {"300 K": [0.62, 0.64, 0.8, 1.1], "600 K": [0.96, 0.96, 1.0, 1.2], "900 K": [1.1, 1.1, 1.2, 1.3]}, "seebeck_mass_in_electron_masses": {"300 K": [1.0, 1.1, 2.1, 3.4], "600 K": [2.5, 2.5, 2.7, 3.1], "900 K": [2.7, 2.7, 2.7, 2.8]}, "highest_power_factor_over_relaxation_time_1e10_W_per_m_K2_s": {"300 K": 24, "600 K": 56, "900 K": 75}, "doping_at_that_power_factor_per_cm3": {"300 K": 6e+20, "600 K": 1e+21, "900 K": 1e+21}, "seebeck_coefficient_at_that_power_factor_microvolt_per_K": {"300 K": -119, "600 K": -154, "900 K": -183}, "gap_of_these_bands_eV": 4.91}, "structure": {"origin_choice": 2, "cell": {"a": 5.121, "c": 11.634}, "sites": [["Nd", "4a", 0, 0.25, 0.125], ["As", "4b", 0, 0.25, 0.625], ["O", "16f", 0.1351, 0.004, 0.7024]], "relaxed_in": "r²SCAN", "starting_structure": "a calculated one from the Materials Project"}, "ground_state": {"method": "r²SCAN", "program": "our DFT code", "energy_above_hull_meV_per_atom": 0, "magnetic_order_without_4f_moments": "none"}, "repeats": [{"of": "Boltzmann transport at a constant relaxation time", "report": ["It gave no result. No second program here can calculate this crystal's bands in r²SCAN with spin–orbit coupling."]}], "notes_on_the_results": {"notes": ["The bands have a gap of 4.91 eV, against a gap of 4.92 eV without spin–orbit coupling. The 4f electrons of Nd are held in the core. That leaves out their moments, which would scatter the carriers, and their levels, which may lie in the gap and trap them.", "Within 0.3 eV of their bottom, the conduction bands have minima at Γ (one valley) and at a point near k = (0.13, 0.51, 0) (4 valleys, 0.10 eV higher). Here k is in the reciprocal axes of the conventional cell. Valleys with a barrier of under 15 meV between them count as one.", "The highest power factor is sought among the dopings of 10¹⁷ to 10²¹ per cm³ that give the coefficient the carriers' own sign, and leave the Fermi level within 0.5 eV of the gap. At 900 K it is still rising at one of those limits."]}, "run_times": {"this_property": ["VASP, r²SCAN single point, 2 runs (12 atoms): 47 s (32 k-points, light settings) and 2.6 min (128 k-points) on 4 vCPUs (AMD EPYC).", "VASP, r²SCAN single point with band energies (12 atoms, 75 k-points, bands at 91 k-points): 5.5 min on 4 vCPUs (AMD EPYC).", "VASP, r²SCAN+SOC single point with band energies, 3 runs (12 atoms, 75 k-points): from 7.5 min (bands at 30 k-points) to 26 min (bands at 192 k-points) on 16 vCPUs (AMD EPYC), summing to 43 min.", "BoltzTraP2, band interpolation and Boltzmann transport (12 atoms, 11 bands, 230 irreducible k-points): 10 s on 4 vCPUs (Intel Xeon).", "BoltzTraP2, band interpolation and search for valleys (12 atoms, 11 bands, 230 irreducible k-points): 4 s on 4 vCPUs (Intel Xeon).", "Together these used 12 vCPU-hours."]}}